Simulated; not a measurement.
{"formula": "CaRh2In3", "space_group": "Cmcm", "property": "orbital make-up of the electronic states", "method": {"name": "r²SCAN, with Löwdin's projections of the states", "program": "our DFT code", "known_error": "In our tests on 61 crystals, our DFT code and VASP agreed within 0.05 eV on a centre and 1 point on a share nine times in ten, but another choice of orbitals often changes a share by 10 to 60% of itself, and typically moves a centre by 0.1 eV, or by 0.3 for an early metal's d and 0.7 for a metal's p."}, "notes": ["Our DFT code projects the states on free atoms' orbitals, made orthogonal by Löwdin's method, and our own script averages over energy, so counts and shares are approximate.", "A shell's centre is the mean energy of the middle 80% of its filled states, over all its element's atoms, and its marks are the means around their 10% and 90% points. Its count includes its share of the bonds, so a formally empty shell has one too.", "Energies are from the Fermi level, and states are counted down to −12 eV, or −17 for In 5s and In 5p. A shell may have gaps between its marks, so its centre is a mean and needn't be a level. Weight in a distant band can pull a mark far out, and the centre too.", "Densities of states are of both spins, and are converged to about 5%, except beside narrow peaks and in dips. Those at the Fermi level are averaged over about 0.1 eV, so beside a steep edge they take in its tail.", "The rest of the states lies in shells that aren't named, such as most elements' outer s, or in no orbital, as between the atoms. Most metals' empty p shells aren't projected on, so their neighbours' counts and shares take in part of that weight.", "The empty d shell of Ca is projected on for the shares, and not for the counts.", "The d shell of Ca is wide enough to take in part of the neighbours' states, so its weight at the Fermi level can be too high.", "These states are calculated without spin–orbit coupling, which would split In 5p."], "values": {"filled_shells": {"Rh 4d": {"electrons_per_atom": 8.5, "centre_eV": -2.28, "lower_mark_eV": -3.9, "upper_mark_eV": -1.0}, "In 5s": {"electrons_per_atom": 1.2, "centre_eV": -5.85, "lower_mark_eV": -8.3, "upper_mark_eV": -2.2}, "In 5p": {"electrons_per_atom": 2.1, "centre_eV": -3.09, "lower_mark_eV": -6.8, "upper_mark_eV": -0.6}}, "states_at_the_fermi_level_per_eV_per_atom": 0.49, "mean_states_per_eV_per_atom_in_ranges_from_the_fermi_level": {"−1.5 to 0 eV": 0.64, "−0.3 to 0 eV": 0.49, "0 to 0.3 eV": 0.52, "0 to 1.5 eV": 0.42}, "shares_at_the_fermi_level_percent": {"In 5p": 41, "Rh 4d": 34, "Ca 3d": 14, "In 5s": 5, "the rest": 7}, "states_at_the_fermi_level_per_eV_per_atom_of_its_element": {"Ca 3d": 0.42, "Rh 4d": 0.49, "In 5s": 0.048, "In 5p": 0.4}}, "structure": {"cell": {"a": 9.723, "b": 8.754, "c": 5.954}, "sites": [["Ca", "4c", 0, 0.1061, 0.25], ["Rh", "8e", 0.271, 0, 0], ["In", "4c", 0, 0.4769, 0.25], ["In", "8g", 0.1795, 0.7656, 0.25]], "relaxed_in": "r²SCAN", "starting_structure": "a calculated one from the Alexandria database"}, "ground_state": {"method": "r²SCAN", "program": "our DFT code", "energy_above_hull_meV_per_atom": 49, "magnetic_order": "none"}, "notes_on_the_results": {"notes": ["Within 1.5 eV of the Fermi level the density of states, per eV and atom and averaged over about 0.1 eV, is highest (1.10) at −1.25 eV. Within 1.5 eV of the Fermi level it is lowest (0.33) at +0.75 eV."]}, "run_times": {"this_property": ["Our DFT code, r²SCAN single point with density of states, 2 runs (12 atoms, 6×6×6 k-mesh, 1,100-point k-mesh for the density of states): 36 to 38 s each on 16 vCPUs (AMD EPYC).", "Of these, the runs added for the analysis of the shells (methods run: r²SCAN) used 10 vCPU-minutes.", "Of these, the runs added for the analysis of the Fermi level (methods run: r²SCAN) used 9.6 vCPU-minutes.", "A calculation may also rest on runs that weren't added for it."]}}